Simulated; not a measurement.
{"material": "P6₃/mmc Zr(0001) on P6₃/mmc AuSn(10-10)", "family": "joints between two conductors", "design": {"substrate": "AuSn", "film": "Zr", "fit": 1}, "method": "One abrupt interface between two stoichiometric slabs in vacuum, at 0 K, with the film strained to the substrate. Indices are on the axes of each space group's standard setting. Each crystal was relaxed beforehand in r²SCAN+rVV10 in VASP. The learned potential PET-MAD ranked its faces and endings, and with D3 chose the arrangement, and but for magnetic metals and some other magnets set the film's thinning and inner displacements and each slab's far face, which DFT holds as they are. r²SCAN+rVV10 in our DFT code (PAW, 480 eV, dipole correction) relaxed up to 6 Å on each side of the interface, and the same atoms of each slab alone, for up to three pairs of endings. The values are those of the pair with the highest work of separation less the cost of its two cuts, which is the potential's less what the bare slabs gain in DFT.", "check_against_measurements": {"summary": "The works were compared with published values for 30 pairs. The 6 pairs of solid elements, whose values rest on estimated surface energies, were 0.27 J/m² off (root mean square), but the 24 of a metal on a carbide, nitride or boride, mostly measured as liquid drops and then raised by 28% (the median by which the solid metals' calculated surface energies exceed their liquids' measured surface tensions), were 1.3 J/m² too high on average, and their differences hardly beat predicting none (1.15 against 1.26 J/m²). The work functions of 41 faces, nearly all of elements, were 0.31 eV off, and 0.11 eV too low on average. Works between other compounds, and the distance, are unchecked. About a fifth of the library was added after this comparison: most of its magnets, ordered alloys and semimetals, every crystal of over 24 atoms, and those with Pr, Nd or a noble gas.", "properties": {"work of separation": {"bar": "missed, with an error in a change of 1.18 J/m², against a bar of 0.45 and 1.44 for predicting no change", "least_change_taken_as_resolved": "1.45 J/m²"}, "contact potential": {"bar": "missed, with an error in a change of 0.41 eV, against a bar of 0.30 and 0.82 for predicting no change", "least_change_taken_as_resolved": "0.45 eV"}}}, "warnings": ["Nothing tests how far the two crystals would react in time, or whether this interface could be grown. Other faces, endings or oxygen contents can give very different values."], "caution": "Some of these results are doubtful; see the notes after them.", "substrate": {"formula": "AuSn", "space_group": "P6_3/mmc", "lattice_lengths_A": [4.334, 4.334, 5.586], "face": "(10-10)", "cells_in_the_ending": 1, "outer_planes_before_relaxing": "Sn, Au₂ at 1.3 Å, Sn at 2.5 Å", "on_the_relaxed_bare_face": "each element's outermost atom lies at a depth of 0.0 Å for Sn and 1.1 Å for Au", "bare_work_function_eV": 4.38}, "film": {"formula": "Zr", "space_group": "P6_3/mmc", "lattice_lengths_A": [3.236, 3.236, 5.14], "face": "(0001)", "cells_in_the_ending": 1, "outer_planes_before_relaxing": "Zr, Zr at 2.6 Å", "note": "The lattice lengths are the unstrained crystal's, and the bare levels the strained film's.", "bare_work_function_eV": 4.38}, "fit": "8 cells of Zr(0001) on 3 of AuSn(10-10), with [1-100] along [0001], in 72.6 Å² and 88 atoms; the film is strained by +0.4% and −0.4% in the plane and +0.0% along its normal", "values": {"work_of_separation_J_per_m2": 2.81, "shortest_distance_across_A": 2.84, "contact_potential_eV": -0.0}, "standard_errors": {}, "definitions": {"work_of_separation_J_per_m2": "The energy to part the interface into two relaxed slabs, with the film still strained.", "shortest_distance_across_A": "The shortest distance between an atom of the substrate and one of the film.", "contact_potential_eV": "The film's work function less the substrate's, on the bare faces that join."}, "search": ["the learned potential PET-MAD, with D3's dispersion, relaxed 32 placings, and has a work of separation of 3.04 J/m² for this one", "AuSn ends, before relaxing and in one cell of its face, in Sn, Au₂ at 1.3 Å, Sn at 2.5 Å", "Zr ends, before relaxing and in one cell of its face, in Zr, Zr at 2.6 Å"], "other_endings": [], "bonding": "shortest distance across 2.84 Å (Zr–Au, the film's atom first); contacts within 1.17 times their covalent radii and 0.7 Å of both atoms' shortest: Zr–Au 22.0 per nm² at 2.84–3.53 Å, Zr–Sn 13.8 per nm² at 2.98–3.65 Å", "structure": {"cell_A": [[0.0, 5.586, 0.0], [-13.003, 0.0, 0.0], [0.0, 0.0, 40.32]], "symbols": "Sn Au Au Sn Sn Au Au Sn Sn Au Au Sn Sn Au Au Sn Sn Au Au Sn Sn Au Au Sn Sn Au Au Sn Sn Au Au Sn Sn Au Au Sn Sn Au Au Sn Sn Au Au Sn Sn Au Au Sn Zr Zr Zr Zr Zr Zr Zr Zr Zr Zr Zr Zr Zr Zr Zr Zr Zr Zr Zr Zr Zr Zr Zr Zr Zr Zr Zr Zr Zr Zr Zr Zr Zr Zr Zr Zr Zr Zr Zr Zr", "substrate_atoms": 48, "positions_from_the_learned_potential_A": [[-8.65, 1.4, 7.41], [-6.48, 5.58, 8.56], [-6.48, 2.8, 8.55], [-4.32, 4.19, 9.66], [-6.5, 1.4, 11.05], [-8.67, 0.0, 12.2], [-8.67, 2.79, 12.2], [-6.5, 4.19, 13.46], [-8.67, 1.4, 14.71], [-6.5, 5.57, 15.84], [-6.5, 2.79, 16.13], [-4.33, 4.23, 17.33], [-6.51, 0.97, 18.47], [-8.36, 5.14, 20.04], [-9.45, 2.09, 20.68], [-6.49, 3.16, 20.31], [-4.31, 1.4, 7.41], [-2.15, 5.58, 8.56], [-2.15, 2.8, 8.55], [-12.98, 4.19, 9.66], [-2.17, 1.4, 11.05], [-4.33, 0.0, 12.2], [-4.33, 2.79, 12.2], [-2.17, 4.19, 13.46], [-4.33, 1.4, 14.71], [-2.22, 0.02, 15.93], [-2.21, 2.83, 15.89], [-0.0, 4.05, 17.08], [-2.24, 1.51, 18.34], [-4.64, 5.15, 20.03], [-3.53, 2.09, 20.69], [-2.04, 4.47, 20.45], [-12.98, 1.4, 7.41], [-10.82, 5.58, 8.56], [-10.82, 2.8, 8.55], [-8.65, 4.19, 9.66], [-10.84, 1.4, 11.05], [-13.0, 0.0, 12.2], [-13.0, 2.79, 12.2], [-10.84, 4.19, 13.46], [-13.0, 1.4, 14.71], [-10.79, 0.02, 15.93], [-10.79, 2.83, 15.89], [-8.68, 4.23, 17.34], [-10.78, 1.51, 18.34], [-0.0, 0.14, 19.16], [-0.0, 2.43, 20.72], [-10.96, 4.46, 20.43], [-3.26, 0.31, 32.91], [-1.62, 1.23, 30.49], [-3.25, 0.31, 27.88], [-1.58, 1.14, 25.31], [-3.26, 0.26, 22.87], [-6.51, 0.31, 32.91], [-4.87, 1.23, 30.49], [-6.5, 0.31, 27.88], [-4.93, 1.24, 25.21], [-6.5, 0.51, 22.25], [-4.88, 3.11, 32.91], [-3.25, 4.02, 30.49], [-4.87, 3.11, 27.88], [-3.26, 3.98, 25.39], [-4.91, 3.29, 22.84], [-9.76, 0.31, 32.91], [-8.12, 1.23, 30.49], [-9.75, 0.31, 27.88], [-8.07, 1.25, 25.21], [-9.74, 0.25, 22.85], [-8.13, 3.11, 32.91], [-6.5, 4.02, 30.49], [-8.12, 3.11, 27.88], [-6.5, 4.15, 25.28], [-8.09, 3.28, 22.83], [-0.01, 0.31, 32.91], [-11.37, 1.23, 30.49], [-13.0, 0.31, 27.88], [-11.42, 1.14, 25.31], [-13.0, 0.12, 22.56], [-11.39, 3.11, 32.91], [-9.75, 4.02, 30.49], [-11.37, 3.11, 27.88], [-9.73, 3.98, 25.39], [-11.34, 2.98, 22.96], [-1.63, 3.11, 32.91], [-13.0, 4.02, 30.49], [-1.62, 3.11, 27.88], [-13.0, 4.02, 25.32], [-1.65, 2.99, 22.97]], "relaxed_positions_A": [[-8.65, 1.4, 7.41], [-6.48, 5.58, 8.56], [-6.48, 2.8, 8.55], [-4.32, 4.19, 9.66], [-6.5, 1.4, 11.05], [-8.67, 0.0, 12.2], [-8.67, 2.79, 12.2], [-6.5, 4.19, 13.46], [-8.67, 1.4, 14.71], [-6.5, 5.56, 15.84], [-6.5, 2.8, 16.16], [-4.33, 4.29, 17.43], [-6.5, 0.99, 18.43], [-8.25, 5.2, 20.28], [-9.57, 2.06, 20.71], [-6.5, 3.1, 20.37], [-4.31, 1.4, 7.41], [-2.15, 5.58, 8.56], [-2.15, 2.8, 8.55], [-12.98, 4.19, 9.66], [-2.17, 1.4, 11.05], [-4.33, 0.0, 12.2], [-4.33, 2.79, 12.2], [-2.17, 4.19, 13.46], [-4.33, 1.4, 14.71], [-2.23, 0.0, 15.98], [-2.19, 2.83, 15.86], [-0.0, 4.0, 17.13], [-2.23, 1.54, 18.3], [-4.75, 5.2, 20.28], [-3.43, 2.06, 20.71], [-2.08, 4.49, 20.44], [-12.98, 1.4, 7.41], [-10.82, 5.58, 8.56], [-10.82, 2.8, 8.55], [-8.65, 4.19, 9.66], [-10.84, 1.4, 11.05], [-13.0, 0.0, 12.2], [-13.0, 2.79, 12.2], [-10.84, 4.19, 13.46], [-13.0, 1.4, 14.71], [-10.77, 0.0, 15.98], [-10.82, 2.83, 15.86], [-8.67, 4.29, 17.43], [-10.79, 1.55, 18.31], [-0.0, 0.16, 19.16], [-0.0, 2.4, 20.79], [-10.92, 4.49, 20.44], [-3.26, 0.29, 32.97], [-1.62, 1.21, 30.55], [-3.25, 0.29, 27.94], [-1.57, 1.15, 25.35], [-3.26, 0.26, 22.93], [-6.51, 0.29, 32.97], [-4.87, 1.21, 30.55], [-6.5, 0.29, 27.94], [-4.93, 1.24, 25.28], [-6.5, 0.41, 22.6], [-4.89, 3.08, 32.97], [-3.25, 4.0, 30.55], [-4.87, 3.08, 27.94], [-3.28, 3.97, 25.45], [-4.87, 3.2, 22.89], [-9.76, 0.29, 32.97], [-8.12, 1.21, 30.55], [-9.75, 0.29, 27.94], [-8.07, 1.24, 25.28], [-9.74, 0.26, 22.93], [-8.14, 3.08, 32.97], [-6.5, 4.0, 30.55], [-8.12, 3.08, 27.94], [-6.5, 4.14, 25.31], [-8.13, 3.2, 22.88], [-0.01, 0.29, 32.97], [-11.38, 1.21, 30.55], [-13.0, 0.29, 27.94], [-11.43, 1.15, 25.35], [-13.0, 0.16, 22.69], [-11.39, 3.08, 32.97], [-9.75, 4.0, 30.55], [-11.38, 3.08, 27.94], [-9.72, 3.97, 25.45], [-11.35, 3.04, 23.01], [-1.64, 3.08, 32.97], [-13.0, 4.0, 30.55], [-1.62, 3.08, 27.94], [-13.0, 4.03, 25.4], [-1.65, 3.04, 23.01]], "largest_force_eV_per_A": 0.05}, "notes_on_the_results": {"warnings": ["The joined cell has rearranged, moving an atom of Au in AuSn by 1.5 Å, and another search could end elsewhere."]}, "run_times": ["structure search with the learned potential PET-MAD and D3 (88 atoms): 186 s on 16 vCPUs (AMD EPYC).", "r²SCAN+rVV10 relaxation of a slab in our DFT code, 3 runs (40 to 88 atoms): 43 to 229 s each on 16 vCPUs (AMD EPYC).", "r²SCAN+rVV10 single point of a slab in our DFT code, 3 runs (40 to 88 atoms): 51 to 261 s each on 16 vCPUs (AMD EPYC, Intel Xeon)."]}